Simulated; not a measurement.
{"formula": "Tl3Pu2ZrS6", "space_group": "C2/m", "property": "magnetic ground state among collinear orders", "method": {"name": "r²SCAN+rVV10", "program": "dft", "known_error": "On compounds of Ce, Yb and the actinides in our tests, it told rightly whether a magnet has a net moment or is an antiferromagnet in 29 of 41, and gave moments to 30 of 43 that have no magnetic order."}, "notes": ["The moments are spins alone, and a site's is that within a sphere whose radius is about 0.4 of its atom's shortest bond.", "A label such as S1 counts that element's sites, in the structure's order.", "The values with spin–orbit coupling rest on a further run, with no atom moved and the spins started along c. All the others leave it out. A small change in an actinide's spin doesn't show that the coupling matters little.", "The polarisation is averaged over about 0.1 eV.", "A partly filled 5f shell has several states in r²SCAN, and a calculation can end in one that is up to 0.1 eV per atom above the lowest, with another gap and another ranking of the magnetic orders. In our tests, r²SCAN's volumes for metals with moments on plutonium ran from 6% too small to 10% too large.", "The moments on plutonium are the spins alone, without the orbital moment, which opposes the spin and is usually as large or larger. The real moments on plutonium, and their order, may be quite different, and in many such metals they vanish. With five 5f electrons plutonium's real moment is about 1 μB at most, and with six it is zero, so a larger spin here doesn't mean a larger real moment.", "r²SCAN+rVV10 can give a metal moments that are too large, or that the real one lacks, and can choose the wrong order."], "caution": "Some of these results are doubtful; see the notes after them.", "structure": {"cell": {"a": 6.879, "b": 12.002, "c": 7.766, "beta": 107.33}, "sites": [["Tl", "2a", 0, 0, 0], ["Tl", "4g", 0, 0.3284, 0], ["Pu", "4h", 0, 0.1655, 0.5], ["Zr", "2d", 0, 0.5, 0.5], ["S", "4i", 0.2559, 0, 0.7051], ["S", "8j", 0.2216, 0.3445, 0.6973]], "relaxed_in": "r²SCAN+rVV10", "starting_structure": "a calculated one from the Alexandria database"}, "values": {"magnetic_order": "ferromagnetic", "kind_of_order_is_decided_in_this_method": false, "net_moment_μB_per_formula_unit": 11.0, "magnetisation_T": 0.42, "site_moments_μB": {"Pu": 4.89, "Zr": 0.19, "S1": -0.03, "S2": -0.04}, "spin_polarisation_at_fermi_level_percent": 100, "whole_band_gap_of_the_insulating_spin_eV": 1.95, "with_spin_orbit": {"sizes_of_spin_moments_μB": {"Pu": 4.66, "Zr": 0.2}, "net_spin_moment_μB_per_formula_unit": 10.64}, "without_it_on_the_same_k_points": {"sizes_of_spin_moments_μB": {"Pu": 4.89, "Zr": 0.19}, "net_spin_moment_μB_per_formula_unit": 11.0}, "list_of_orders": [{"order": "parallel spins", "energy_meV_per_magnetic_atom": 0}, {"order": "spins opposed in none of the Pu–Pu pairs at 3.97 Å, none at 3.99 Å and half at 7.77 Å", "energy_meV_per_magnetic_atom": 0.2}, {"order": "spins opposed in none of the Pu–Pu pairs at 3.97 Å, none at 3.99 Å and all at 7.77 Å", "energy_meV_per_magnetic_atom": 0.4}, {"order": "spins opposed in all of the Pu–Pu pairs at 3.97 Å, half at 3.99 Å and all at 7.77 Å", "energy_meV_per_magnetic_atom": 21}]}, "ground_state": {"method": "r²SCAN+rVV10", "program": "dft", "energy_above_hull_meV_per_atom": 41}, "notes_on_the_results": {"notes": ["By their coarse meshes of k-points, the list's energies can be several meV off.", "The magnetic order is undecided, since the lowest states are too close to rank with confidence. One of them has opposed spins and no net moment, and the values are for another.", "No state is clearly lower than this one, of those found from 13 collinear starts. The list's distances and energies, per Pu, are from rougher runs with fewer k-points, on the structure relaxed from parallel spins. With the two compared states relaxed and with the full k-points, the best other state lies 0.7 meV per Pu lower. That is so slight that parallel spins are shown by convention. The list leaves out further states, from +25 up.", "It is a half-metal, with its gap in the minority spin. DFT can miss strong correlation in the 5f bands of plutonium, so the real states at the Fermi level may be quite different."]}}